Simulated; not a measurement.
{"formula": "SrZnCr2O8", "space_group": "R-3", "property": "lattice thermal conductivity", "of": {"temperature_K": 600}, "method": {"name": "the phonons' Boltzmann equation with three-phonon, four-phonon and isotope scattering, and wave-like tunnelling between branches, on forces from r²SCAN", "program": "The DFT code, phono3py 4.13 and FourPhonon 1.3, with our own scripts for the force constants", "known_error": "In our tests near 300 K, some in PBEsol, crystals that were too anharmonic for this method or had imaginary modes came out at 0.3 to 4 times the measured value."}, "notes": ["The crystal is taken as perfectly ordered, and any mixing of its elements on one kind of site, as in a solid solution, would usually lower the conductivity, and greatly if their masses differ widely.", "An element's sites are numbered in the order in which the structure lists them.", "Wavevectors q are in the reciprocal axes of the conventional cell.", "The remaining notes are on the crystal's structure and ground state.", "In a chromate or an alkali metal's vanadate, the gap in r²SCAN can be too wide, as four were by 15 to 23% in our tests."], "caution": "Some of these results are doubtful; see the notes after them.", "structure": {"cell": {"a": 4.942, "c": 21.177}, "sites": [["Sr", "3a", 0, 0, 0], ["Zn", "3b", 0, 0, 0.5], ["Cr", "6c", 0, 0, 0.2468], ["O", "6c", 0, 0, 0.3241], ["O", "18f", 0.0033, 0.3198, 0.2246]], "relaxed_in": "r²SCAN", "starting_structure": "a calculated one from the Alexandria database"}, "values": {"conductivity_W_per_m_K": null}, "ground_state": {"method": "r²SCAN", "program": "dft", "energy_above_hull_meV_per_atom": 55, "magnetic_order": "none"}, "notes_on_the_results": {"notes": ["The conductivity isn't settled, since at 600 K the calculated widths of its phonons are on average 13.8% of their frequencies, and we trust this perturbation theory only up to 8%. Without four-phonon scattering, whose calculated rates are unsure once they are so high, the mean width would be 8.3%. The fitted force constants give no imaginary phonon.", "The solution itself came to 0.91 W/(m K), as a mean over directions. That and the figures below may be far off, and count as no values. In our tests, crystals that were too anharmonic mostly came out at 0.4 to 0.9 times their measured conductivities, but CuI at 4 times. The force constants were fitted to the forces in 118 randomly displaced supercells, with Born charges found by perturbation theory with r²SCAN.", "By direction, the solution came to 0.96 W/(m K) in the plane of a and b, and 0.81 along c.", "The heat capacity is 3.00 MJ/(m³ K). In displacements as large as classical thermal motion's, the cubic forces are 19% of the harmonic ones. The strongest bonds set that figure, which says little of a loosely held atom. Over all the modes, most of which carry little heat, the phonons' widths are on average 13.8% of their frequencies, and would be 8.3% without four-phonon scattering. Four-phonon collisions make 31% of the scattering of those that carry the heat.", "Half of the heat is carried by phonons below 53 cm⁻¹, and nine tenths below 379, in a spectrum that reaches 988 and whose widest gap runs from 457 to 889. Half is carried by free paths of over 1.9 nm, in modes that hold 0.89% of the heat capacity. Half is carried by phonons that are faster than 2.3 km/s, and half by those that live longer than 0.76 ps. These medians follow whichever modes still carry the heat, so more scattering can raise them.", "By frequency, in steps of 100 cm⁻¹ from zero, the shares of the heat are 65, 15, 7, 5, 3, 0, 0, 0 and 1%, with 5% above 900. By branch, counted from the lowest at each wavevector, the first 6 carry 16, 20, 24, 2, 2 and 4%, and the other 30 together 31%.", "These are the 8 modes with the largest shares of the heat on this mesh of 729 wavevectors, each with its number of equivalent wavevectors, its frequency, speed and lifetime, and their joint share: branch 3 at q = (1/9, 0, 0), ×6, 45 cm⁻¹, 4.9 km/s, 2.2 ps, 6.7%; branch 3 at q = (0, 1/9, 1/3), ×6, 48 cm⁻¹, 4.5 km/s, 2.3 ps, 4.6%; branch 2 at q = (1/9, 0, 0), ×6, 26 cm⁻¹, 3.1 km/s, 3.4 ps, 4.0%; branch 3 at q = (0, 0, 1/3), ×2, 22 cm⁻¹, 4.2 km/s, 8.5 ps, 3.5%; branch 2 at q = (1/9, 0, 1/3), ×6, 26 cm⁻¹, 2.5 km/s, 4.7 ps, 3.0%; branch 3 at q = (1/9, 0, 1/3), ×6, 53 cm⁻¹, 4.8 km/s, 1.3 ps, 3.0%; branch 1 at q = (1/9, 0, 0), ×6, 23 cm⁻¹, 2.8 km/s, 2.5 ps, 2.4%; branch 1 at q = (1/9, 0, 1/3), ×6, 24 cm⁻¹, 2.2 km/s, 4.8 ps, 2.3%. The modes nearest Γ also stand for the longer waves that the mesh misses, so their shares, and those of the lowest frequencies, depend on the mesh. The four-phonon rates are sampled at random, so the lifetime and share of a mode that is scattered mostly that way can be far off.", "It would be 27% higher without four-phonon scattering, the same with one isotope of each element, and the same by relaxation times. Tunnelling between modes gives 59% of it, or 0.53 W/(m K), which is left out of the shares of the heat above. Our own correction for the longest sound waves, which phono3py's mesh samples poorly, gives 5% of the conductivity. In grains of 100 nm, whose walls scatter every phonon, it is 0.89 W/(m K), or 98% as much. That includes 0.53 W/(m K) of tunnelling, which was calculated again with the walls' scattering added to the modes' widths. Of the heat in those grains, tunnelling aside, half is carried below 60 cm⁻¹ and nine tenths below 385, and the lowest three branches carry 58%. With tunnelling, the conductivity within such a grain is 0.94 W/(m K) along a, 0.94 along b and 0.79 along c. Tunnelling isn't calculated again for the mean values without four-phonon scattering and with one isotope of each element, but is held at 0.53 W/(m K).", "By the fitted force constants, the lowest optical mode at Γ is 83 cm⁻¹, moving the atoms mostly perpendicular to c, with 70% of its kinetic energy on Sr, 15% on O and 10% on Zn; and the lowest mode of the waves that double the cell, at q = (0, 1/2, 1), is 49 cm⁻¹, with 54% of its kinetic energy on Sr, 20% on O (10% on O2), 15% on Zn and 11% on Cr. A mode can be low because its atoms are heavy, so these shares needn't show which atom is held most loosely.", "At 600 K its phonons are strongly damped. Heat then also shifts their frequencies, which is left out, and can change the value by a third or more.", "A separate calculation of its harmonic spectrum, by frozen waves, found no imaginary mode at its own wavevectors."]}, "run_times": {"this_property": ["Drawing of randomly displaced supercells: 1 s on 4 vCPUs (AMD EPYC).", "r²SCAN single point, 82 runs: from 12 s (36 atoms, 2×2×2 k-mesh) to 28 s (48 atoms, 2×2×2 k-mesh) on 4 vCPUs (AMD EPYC), summing to 24 min.", "r²SCAN single point, 40 runs (60 atoms): from 5 s (6 k-points) to 16 s (2×2×2 k-mesh) on 16 vCPUs, summing to 6.2 min.", "r²SCAN DFPT permittivity and Born charges with their ground state (12 atoms, 108 k-points, further k-points of its own for the field's response): 11 s on 16 vCPUs (AMD EPYC).", "phono3py and FourPhonon, phonon Boltzmann transport with three-phonon scattering and randomly sampled four-phonon processes, after a fit of force constants to given forces (12 atoms, 729 three-phonon q-points): 5.5 min on 16 vCPUs (AMD EPYC).", "Together these used 4.8 vCPU-hours."]}}